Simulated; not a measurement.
{"formula": "C30H41KO6Si", "space_group": "R3m", "property": "electric field gradients and quadrupole couplings", "method": {"name": "r²SCAN+rVV10", "program": "dft", "known_error": "In our tests on 74 crystals, 83 quadrupole couplings of various elements lay typically 10% from the measured ones, and within 25% four times in five, though small ones can be far off."}, "notes": ["The gradients are for atoms at rest. Vzz is the tensor's principal value of largest size. A coupling is the size of eQVzz/h, for the isotope's tabulated quadrupole moment Q (Stone, IAEA, INDC(NDS)-0833, 2021). A site's number counts its element's sites in the structure's order.", "Our tests had no ²H. Where water or a CH₃, NH₃ or NH₄ group turns, a measured coupling is an average, and can be far smaller.", "The remaining notes are on the crystal's structure and ground state.", "In a crystal of molecules, the gap in r²SCAN+rVV10 was typically 35 to 45% narrower than by G₀W₀ in our tests."], "caution": "Some of these results are doubtful; see the notes after them.", "structure": {"cell": {"a": 14.141, "c": 13.601}, "sites": [["K", "3a", 0, 0, 0.0002], ["H", "3a", 0, 0, 0.1959], ["H", "3a", 0, 0, 0.4301], ["H", "9b", 0.0848, 0.9152, 0.1541], ["H", "9b", 0.0891, 0.9109, 0.4679], ["H", "9b", 0.1854, 0.8146, 0.1476], ["H", "9b", 0.1905, 0.8095, 0.463], ["H", "9b", 0.2388, 0.7612, 0.3026], ["H", "18c", 0.0299, 0.4339, 0.2978], ["H", "18c", 0.0499, 0.2717, 0.8641], ["H", "18c", 0.0982, 0.3655, 0.9643], ["H", "18c", 0.1063, 0.3896, 0.7366], ["Si", "3a", 0, 0, 0.314], ["C", "9b", 0.0791, 0.9209, 0.3113], ["C", "9b", 0.1077, 0.8923, 0.2223], ["C", "9b", 0.1103, 0.8897, 0.3976], ["C", "9b", 0.1645, 0.8355, 0.2181], ["C", "9b", 0.1672, 0.8328, 0.3951], ["C", "9b", 0.1945, 0.8055, 0.3051], ["C", "18c", 0.0561, 0.2786, 0.9447], ["C", "18c", 0.1112, 0.3886, 0.656], ["O", "9b", 0.1139, 0.8861, 0.9807], ["O", "9b", 0.2223, 0.7777, 0.6257]], "relaxed_in": "r²SCAN+rVV10", "starting_structure": "a measured one from the Crystallography Open Database"}, "values": {"sites": {"K": {"Vzz_1e21_V_per_m2": 2.82, "asymmetry": 0.0, "Vzz_axis": "along c (towards a neighbouring H)", "isotope": "39K", "quadrupole_coupling_size_MHz": 4.11, "highest_NQR_line_MHz": 2.06}, "H1": {"Vzz_1e21_V_per_m2": 0.91, "asymmetry": 0.0, "isotope": "2H", "quadrupole_coupling_size_MHz": 0.063, "highest_NQR_line_MHz": 0.047}, "H2": {"Vzz_1e21_V_per_m2": 0.92, "asymmetry": 0.0, "isotope": "2H", "quadrupole_coupling_size_MHz": 0.063, "highest_NQR_line_MHz": 0.047}, "H3": {"Vzz_1e21_V_per_m2": 2.9, "asymmetry": 0.02, "isotope": "2H", "quadrupole_coupling_size_MHz": 0.201, "highest_NQR_line_MHz": 0.151}, "H4": {"Vzz_1e21_V_per_m2": 2.83, "asymmetry": 0.04, "isotope": "2H", "quadrupole_coupling_size_MHz": 0.196, "highest_NQR_line_MHz": 0.149}, "H5": {"Vzz_1e21_V_per_m2": 2.86, "asymmetry": 0.05, "isotope": "2H", "quadrupole_coupling_size_MHz": 0.198, "highest_NQR_line_MHz": 0.151}, "H6": {"Vzz_1e21_V_per_m2": 2.79, "asymmetry": 0.06, "isotope": "2H", "quadrupole_coupling_size_MHz": 0.193, "highest_NQR_line_MHz": 0.148}, "H7": {"Vzz_1e21_V_per_m2": 2.88, "asymmetry": 0.05, "isotope": "2H", "quadrupole_coupling_size_MHz": 0.199, "highest_NQR_line_MHz": 0.152}, "H8": {"Vzz_1e21_V_per_m2": 2.62, "asymmetry": 0.07, "isotope": "2H", "quadrupole_coupling_size_MHz": 0.181, "highest_NQR_line_MHz": 0.139}, "H9": {"Vzz_1e21_V_per_m2": 2.61, "asymmetry": 0.07, "isotope": "2H", "quadrupole_coupling_size_MHz": 0.18, "highest_NQR_line_MHz": 0.139}, "H10": {"Vzz_1e21_V_per_m2": 2.56, "asymmetry": 0.07, "isotope": "2H", "quadrupole_coupling_size_MHz": 0.177, "highest_NQR_line_MHz": 0.136}, "H11": {"Vzz_1e21_V_per_m2": 2.61, "asymmetry": 0.07, "isotope": "2H", "quadrupole_coupling_size_MHz": 0.18, "highest_NQR_line_MHz": 0.138}, "Si": {"Vzz_1e21_V_per_m2": -2.0, "asymmetry": 0.0}, "C1": {"Vzz_1e21_V_per_m2": 4.13, "asymmetry": 0.41}, "C2": {"Vzz_1e21_V_per_m2": 3.43, "asymmetry": 0.12}, "C3": {"Vzz_1e21_V_per_m2": 3.37, "asymmetry": 0.15}, "C4": {"Vzz_1e21_V_per_m2": 2.97, "asymmetry": 0.22}, "C5": {"Vzz_1e21_V_per_m2": 3.01, "asymmetry": 0.13}, "C6": {"Vzz_1e21_V_per_m2": 2.86, "asymmetry": 0.29}, "C7": {"Vzz_1e21_V_per_m2": 3.82, "asymmetry": 0.19}, "C8": {"Vzz_1e21_V_per_m2": 3.87, "asymmetry": 0.11}, "O1": {"Vzz_1e21_V_per_m2": -19.0, "asymmetry": 0.86, "isotope": "17O", "quadrupole_coupling_size_MHz": 11.7, "highest_NQR_line_MHz": 3.18}, "O2": {"Vzz_1e21_V_per_m2": -18.8, "asymmetry": 0.86, "isotope": "17O", "quadrupole_coupling_size_MHz": 11.6, "highest_NQR_line_MHz": 3.14}}}, "ground_state": {"method": "r²SCAN+rVV10", "program": "dft", "energy_above_hull_meV_per_atom": 255, "magnetic_order": "none"}, "notes_on_the_results": {"notes": ["Where the asymmetry is near 1, Vzz's sign and axis say little."]}, "run_times": {"this_property": ["r²SCAN+rVV10 single point with electric field gradients (79 atoms, 54 k-points): 22 s on 16 vCPUs (AMD EPYC)."]}}